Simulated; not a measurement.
{"formula": "TaFe2", "space_group": "P6_3/mmc", "property": "relaxed structure and ground state", "method": {"name": "PBEsol", "program": "dft", "in_general": "The crystal is relaxed with density functional theory in a plane-wave PAW code, using PBEsol, a GGA functional, with spin. DFT starts from a learned potential's guess (PET-MAD or PET-OMat) where that lies near the starting structure, and from the starting structure too where the guess goes far. A few collinear magnetic orders are tried wherever a moment survives, and the relaxation keeps the starting symmetry unless such an order lowers it. All this is at 0 K, for perfectly ordered crystals, without zero-point energy, spin–orbit coupling, a Hubbard U or long-range dispersion forces."}, "values": {"volume_Å3_per_atom": 12.33, "density_g_per_cm3": 13.14, "formation_energy_eV_per_atom": -0.251, "band_gap_eV": 0.0, "magnetic_order": "ferrimagnetic", "net_spin_moment_μB_per_formula_unit": 0.41, "largest_atomic_spin_moment_μB": 0.82}, "structure": {"cell": {"a": 4.699, "c": 7.737}, "sites": [["Ta", "4f", "1/3", "2/3", 0.0661], ["Fe", "2a", 0, 0, 0], ["Fe", "6h", 0.8292, 0.6584, 0.25]], "relaxed_in": "PBEsol", "starting_structure": "a calculated one from the Materials Project", "before_relaxation": {"space_group": "P6_3/mmc", "cell": {"a": 4.865, "c": 7.906}, "sites": [["Ta", "4f", "1/3", "2/3", 0.0577], ["Fe", "2a", 0, 0, 0], ["Fe", "6h", 0.8307, 0.6614, 0.25]]}}, "notes_on_the_results": {"notes": ["Relaxed TaFe₂: space group P6_3/mmc, 12 atoms in the primitive cell, 12.33 Å³ per atom, 13.14 g/cm³", "Neighbours: Ta has 12 Fe (6 at 2.75, 3 at 2.76 and 3 at 2.78 Å) and 4 Ta (1 at 2.85 and 3 at 2.90 Å). Fe1 has 6 Fe at 2.38 Å and 6 Ta at 2.76 Å [icosahedron]. Fe2 has 6 Fe (2 at 2.29, 2 at 2.38 and 2 at 2.41 Å) and 6 Ta (4 at 2.75 and 2 at 2.78 Å) [icosahedron].", "Formation energy: −0.251 eV per atom, from bcc Ta (space group Im-3m) and hcp Fe (space group P6_3/mmc, antiferromagnetic in PBEsol, unlike the real metal; PBEsol puts this form 37 meV per atom lower than bcc Fe).", "Magnetism: undecided, since the lowest states are too close to rank with confidence. One has opposed spins and no net moment, and the results here are for another, which is ferrimagnetic, with a net moment of 0.41 μB per formula unit (μ₀M = 0.130 T). Spins are parallel out to 2.29 Å, and opposed in all of the Fe1–Fe2 pairs at 2.38 Å and in none of the Fe2–Fe2 pairs at 2.41 Å. The moments within atomic spheres, whose radii are about 0.4 of each atom's shortest bond and so grow with it, are Ta −0.08, Fe1 −0.82, Fe2 0.63 μB.", "This is the lowest state found from 30 collinear starts. On the structure relaxed from parallel spins, rougher runs with fewer k-points give the states these energies in meV per Fe, by the share of pairs that are opposed: this order (all of Fe1–Fe2 at 2.38 Å, none of Fe2–Fe2 at 2.41 Å, none at 4.07 Å and none at 4.11 Å), 0; none of Fe2–Fe2 at 2.41 Å, none at 4.07 Å and all at 4.11 Å (0.9 μB on only 3/4 of the Fe), +3.5; 2/3 of Fe2–Fe2 at 2.41 Å, 2/3 at 4.07 Å and 2/3 at 4.11 Å (0.7 μB on only 3/4 of the Fe), +5.8. Some spins of a parallel start turned over by themselves, so there is no relaxed parallel state to compare with. The list leaves out further states, from +11.6 up.", "Band gap (PBEsol): none, so it is a metal. The density of states at the Fermi level, averaged over about 0.1 eV, is 0.90 per eV per atom. Its spin polarisation is 3%, in favour of the majority spin."]}, "run_times": {"this_calculation": ["PBEsol single point, 9 runs (12 atoms, spin-polarised): from 26 s to 3.6 min (both of those: 320 k-points, light settings) on 4 vCPUs (AMD EPYC), summing to 15 min.", "PBEsol single point, 16 runs (spin-polarised): from 23 s (24 atoms, 160 k-points, light settings) to 3.7 min (12 atoms, 320 k-points, light settings) on 16 vCPUs, summing to 25 min.", "PBEsol single point (12 atoms, 320 k-points, spin-polarised, light settings): 3.2 min on 32 vCPUs (Intel Xeon).", "PBEsol relaxation, 5 runs (12 atoms, 320 k-points, spin-polarised): from 7 s (6 steps) to 28 s (8 steps) on 16 vCPUs, summing to 83 s.", "PBEsol single point, 15 runs (12 atoms): from 5 s (320 k-points, light settings) to 34 s (847 k-points, spin-polarised) on 4 vCPUs (AMD EPYC), summing to 4.5 min.", "PBEsol single point (24 atoms, 120 k-points, spin-polarised, light settings): 13 s on 16 vCPUs (AMD EPYC).", "PBEsol single point, with its SCF unconverged (12 atoms, 320 k-points, spin-polarised, light settings): 5.0 min on 4 vCPUs (AMD EPYC).", "PBEsol single point, with its SCF unconverged (12 atoms, 320 k-points, spin-polarised, light settings): 2.8 min on 16 vCPUs (AMD EPYC).", "PBEsol relaxation, 2 runs (spin-polarised): 31 s (12 atoms, 320 k-points, 7 steps) and 84 s (24 atoms, 128 k-points, 6 steps) on 16 vCPUs (AMD EPYC).", "PBEsol single point with band energies (12 atoms, 847 k-points, bands at 138 k-points, spin-polarised): 22 s on 16 vCPUs (Intel Xeon).", "Together these used 12 vCPU-hours."]}}